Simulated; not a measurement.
{"formula": "La", "space_group": "P6_3/mmc", "property": "the thermal expansion, the Grüneisen parameter, and the volume and bulk modulus when warm", "method": {"name": "quasi-harmonic phonons, starting from the crystal as relaxed in r²SCAN", "program": "The DFT code; the learned potential PET-MAD; the learned potential PET-OMat", "settings": {"functional": "r2SCAN", "axes": false}, "run_in": "r²SCAN", "in_general": "Phonons at a few wavevectors are calculated with the crystal pulled and pushed, after relaxing it in the chosen functional. Grüneisen's relation gives the expansion, at the volume of 0 K. Further anharmonicity and magnetic disorder are left out. For 50 simple crystals at 300 K, PBEsol and r²SCAN were typically 5–10% off measurement, and one time in ten a quarter off (Adachi, 2009; Corruccini and Gniewek, 1961; others). The DFT code gives the forces and stresses. Our own scripts take the compliance and the phonons by finite differences, and sum over the modes. Learned potentials, on structures that they relaxed, usually guide the choice of wavevectors and swelling."}, "values": {"mean_linear_thermal_expansion_at_300_K_by_r²SCAN_in_10⁻⁶/K": null, "mean_linear_thermal_expansion_from_300_to_1000_K_by_r²SCAN_in_10⁻⁶/K": null, "mean_Grüneisen_parameter_at_300_K_by_r²SCAN": null, "thermal_pressure_coefficient_at_300_K_by_r²SCAN_in_MPa/K": null, "Reuss_bulk_modulus_at_300_K_by_r²SCAN_in_GPa": null, "heat_capacity_at_constant_pressure_at_300_K_by_r²SCAN_in_J/(K·mol_of_atoms)": null, "volume_at_300_K_with_vibrations_by_r²SCAN_in_Å³_per_atom": null, "mean_linear_thermal_expansion_at_300_K_in_the_full_quasi-harmonic_approximation_by_r²SCAN_in_10⁻⁶/K": null, "share_of_the_positive_part_of_the_expansion_at_300_K_that_modes_with_a_negative_Grüneisen_parameter_cancel_by_r²SCAN_in_%": null}, "structure": {"cell": {"a": 3.781, "c": 12.035}, "sites": [["La", "2a", 0, 0, 0], ["La", "2c", "1/3", "2/3", 0.25]], "relaxed_in": "r²SCAN", "starting_structure": "a measured one from the Crystallography Open Database"}, "notes_on_the_results": {"notes": ["Thermal expansion, quasi-harmonic to first order, in the DFT code with r²SCAN. The expansion isn't settled, since near the volume that zero-point motion gives the crystal there is an imaginary mode of 22i cm⁻¹ at q = (1/3, 1/3, 1/6). The energy's lowest curvature along any of the modes is −0.258 eV/Å², which here the atoms' finite shifts or the k-points could feign, so whether the crystal is unstable isn't known. Also, in the learned potential PET-MAD, which relaxes the structure in place of DFT, the crystal has an imaginary mode of 44i cm⁻¹ at rest or under a slight strain, and in DFT a frozen phonon at q = (1/3, 1/3, 0) lowers its energy by only 1.8 meV per atom with nothing relaxed. With little or no gap, the k-points can feign a fall of several meV per atom, and this tool trusts one only from 10, so whether the crystal is unstable isn't known. Here q is in the reciprocal axes of the conventional cell."]}, "run_times": {"this_calculation": ["The learned potential PET-MAD, relaxation, and quasi-harmonic phonons in supercells (4-atom unit cell): 30 s on 4 vCPUs (AMD EPYC).", "The learned potential PET-OMat, relaxation, and quasi-harmonic phonons in supercells (4-atom unit cell): 24 s on 4 vCPUs (AMD EPYC).", "The learned potential PET-MAD, search for soft phonons and shears in small supercells, with nothing relaxed (4-atom unit cell, 17 irreducible q-points): 32 s on 4 vCPUs (AMD EPYC).", "The learned potential PET-OMat, search for soft phonons and shears in small supercells, with nothing relaxed (4-atom unit cell, 17 irreducible q-points): 25 s on 4 vCPUs (AMD EPYC).", "r²SCAN single point, 20 runs: from 6 s (4 atoms, 1,125 k-points) to 39 s (8 atoms, 120 k-points) on 4 vCPUs (AMD EPYC), summing to 6.6 min.", "r²SCAN single point, 75 runs: from 12 s (4 atoms, 1,800 k-points) to 1.9 min (24 atoms, 36 k-points) on 16 vCPUs, summing to 73 min.", "Together these used 20 vCPU-hours."]}}